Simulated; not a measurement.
{"formula": "Sr3Pr2UP6", "space_group": "C2/m", "property": "Bader charges", "method": {"name": "r²SCAN+rVV10, with Bader's analysis of the density", "program": "our DFT code", "known_error": "In our tests on ten compounds of lanthanides with 4f in the core, our DFT code's charge on the lanthanide was 0.03 to 0.08 e higher than VASP's, and no other element's differed by more."}, "notes": ["A Bader charge is not an oxidation state: in a salt it's usually smaller, and in an alloy it also counts how the atoms share the space.", "Our own script averages the atoms' charges, and gives any maximum of the density on a bond between two like atoms of a non-metal or metalloid to those atoms.", "The values leave out spin–orbit coupling.", "The remaining notes are on the crystal's structure and ground state.", "Pr is calculated as trivalent, with its 4f electrons held in the core, so their moment and levels are left out. Its PAW file is pslibrary's, regenerated with an added f projector that was set by agreement with VASP.", "With spin–orbit coupling a gap in r²SCAN+rVV10 is usually too narrow, so it needn't be nearer the real one than the gap without.", "The ground state's values with spin–orbit coupling are our DFT code's without it, plus the changes that VASP finds in r²SCAN, since our DFT code can't add it with our PAW files that hold 4f electrons in the core."], "caution": "The crystal's structure or ground state is in some doubt; see the notes after the results.", "structure": {"cell": {"a": 7.276, "b": 12.592, "c": 7.379, "beta": 109.28}, "sites": [["Sr", "2a", 0, 0, 0], ["Sr", "4g", 0, 0.3292, 0], ["Pr", "4h", 0, 0.166, 0.5], ["U", "2d", 0, 0.5, 0.5], ["P", "4i", 0.2679, 0, 0.7199], ["P", "8j", 0.2276, 0.3459, 0.7216]], "relaxed_in": "r²SCAN+rVV10", "starting_structure": "a calculated one from the Alexandria database"}, "values": {"mean_charges_e": {"Sr": 1.43, "Pr": 1.74, "U": 1.85, "P": -1.6}, "mean_basin_volumes_Å3": {"Sr": 19.5, "Pr": 20.8, "U": 19.6, "P": 33.2}}, "ground_state": {"method": "r²SCAN+rVV10", "program": "our DFT code", "energy_above_hull_meV_per_atom": 32, "magnetic_order_without_4f_moments": "none"}, "notes_on_the_results": {"notes": ["The remaining notes are on the crystal's structure and ground state.", "The ground state's band edges weren't searched for again with spin–orbit coupling, so its gap with that may be too wide.", "At its size, the gap in r²SCAN+rVV10 is typically 20 to 40% too narrow, by our tests, and can be under half the real one."]}, "run_times": {"this_property": ["Our DFT code, r²SCAN+rVV10 single point with Bader charges (12 atoms, 5×5×5 k-mesh): 17 s on 16 vCPUs (Intel Xeon)."]}}